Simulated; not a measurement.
{"subject": "Segregation of Cu to the coincidence interface of Mo(110) with N-terminated wurtzite AlN(000-1)", "series": ["Guests at the coincidence interface of Mo(110) with N-terminated wurtzite AlN(000-1), in which the guest changes", "Cu at the interfaces of Mo (bcc), in which the other material or the faces that meet changes"], "method": "Plane-wave PAW r²SCAN, at a cutoff of 510 eV, with no spin–orbit coupling, zero-point energy or entropy. The periodic cell has 152 sites and one guest for every 0.84 nm² of the interface, 8.2 Å from its images. Its size is fixed, and its second interface, whose atoms are held, is 13.3 Å away across the Mo. The learned potential PET-MAD proposed forms at the interface from 27 starts. r²SCAN relaxed 7 of those forms, mostly the likeliest to be lowest. The perfect crystal, in a cell of 128 sites, was searched likewise. The starts had the guest both on sites and in holes, and an atom that it replaces goes to the perfect crystal. A guest beside a vacancy wasn't tried, and a large one may lie lower there. Nor was it tried on the sites of the AlN or inside that, where it may lie lower. Relaxations ran to 0.015 eV/Å, looser than the program's default, on 5 k-points with a Gaussian smearing of 0.25 eV. Each energy is a single point on 30 k-points, at a smearing of 0.15 eV, with a search for lower electronic states, extrapolated to no smearing. In those the program solves a few k-points and interpolates to the rest, which isn't its default, and the search's trials take a coarser mesh. The other cells' meshes are about as dense. The other methods are such single points on r²SCAN's lowest structures, scaled to their own volume of Mo: PBEsol (480 eV, lengths × 0.9932) and RPBE (480 eV, lengths × 1.008). Neighbours are an element's atoms up to 1.25 times as far as its nearest. A segregation energy is a form's energy less that of the guest's lowest form in the perfect crystal, so a negative one means that the interface binds it. Whether the guest would dissolve or precipitate isn't tested.", "known_errors": "In our tests on 6 cases at interfaces, twice the area moved the lowest segregation energy by 0.04 eV on average (8% of the mean size, and at most 0.11 eV), and the change in the work of separation by 0.07 eV on average (8% of the mean size, and at most 0.18 eV). Harder searches on other potentials found a form over 0.05 eV lower, in the bulk or at the interface, in none of 20 random cases, and on the faces in 4 of 20. None of those tests had a compound wire or SiO2. ", "lab_check": "Too few measurements could be compared to pass or fail our segregation energies at interfaces. Against the only one, a loosely measured enthalpy at Al's interface with Al₂O₃, r²SCAN bound the guest too weakly, by 57% of the measured size.", "clean_interface": {"method": "r²SCAN", "surface_cells_of_wire_and_partner": [6, 5], "angle_between_their_shortest_lattice_vectors_deg": 19.5, "wire_strain_percent": 0, "partner_principal_strains_percent": [1.4, -0.6], "wire_thickness_A": 13.3, "partner_thickness_A": 10.4, "wire_atoms_in_a_full_layer": 12, "wire_atoms_added_at_the_interface": 0, "wires_outer_layers": [{"atoms": 12, "spacing_from_the_partners_first_layer_A": 2.01}], "pairs_across_the_interface": {"Mo-Al": {"shortest_A": 2.73, "within_3.3_A": {"pairs_per_nm2": 21.4, "mean_A": 2.97}}, "Mo-N": {"shortest_A": 2.14, "within_2.7_A": {"pairs_per_nm2": 21.4, "mean_A": 2.39}}}, "work_of_separation_J_m2": 4.03, "work_of_parting_one_layer_within_the_wire_J_m2": 5.54, "found_by": "learned potentials' searches over translations and the number of the wire's atoms, with the lowest forms relaxed in r²SCAN. The orientation and termination were chosen, and the interface was kept sharp."}, "in_the_perfect_crystal": [{"form": "in place of Mo", "r²SCAN": {"site_without_the_guest": {"neighbours": "14 Mo at a mean 2.91 Å", "Voronoi_volume_A3": 15.6}, "guest_to_neighbours_A": {"Mo": [2.74, 2.75, 2.75, 2.75, 2.75, 2.75, 2.75, 2.75, 3.1, 3.1, 3.1, 3.1, 3.1, 3.1]}, "guest_Voronoi_volume_A3": 15.7, "largest_move_of_the_host_A": 0.05, "guest_Bader_charge_e": -0.35, "guest_Hirshfeld_moment_muB": 0.0}, "PBEsol": {"guest_Hirshfeld_moment_muB": 0.0}, "RPBE": {"guest_Hirshfeld_moment_muB": 0.0}}], "at_the_interface": [{"form": "in place of Mo, 1.0 Å from the plane", "such_places_per_nm2": 2.37, "r²SCAN": {"site_without_the_guest": {"neighbours": "2 N at a mean 2.50 Å, 10 Mo at a mean 2.88 Å and 2 Al at a mean 3.09 Å", "Voronoi_volume_A3": 14.8}, "guest_to_neighbours_A": {"Mo": [2.55, 2.55, 2.74, 2.81, 2.83, 2.87, 2.93, 2.96, 2.97, 3.03], "N": [2.63, 2.76], "Al": [2.86]}, "guest_Voronoi_volume_A3": 15.1, "largest_move_of_the_host_A": 0.21, "guest_Bader_charge_e": -0.21, "guest_Hirshfeld_moment_muB": 0.0, "segregation_energy_eV": -0.92}, "PBEsol": {"guest_Hirshfeld_moment_muB": 0.0}, "RPBE": {"guest_Hirshfeld_moment_muB": 0.0}}, {"form": "in place of Mo, 1.0 Å from the plane", "such_places_per_nm2": 2.37, "r²SCAN": {"site_without_the_guest": {"neighbours": "2 N at a mean 2.47 Å, 9 Mo at a mean 2.85 Å and 1 Al at a mean 2.73 Å", "Voronoi_volume_A3": 14.8}, "guest_to_neighbours_A": {"Mo": [2.52, 2.58, 2.69, 2.76, 2.79, 2.81, 2.84, 2.95, 3.06], "N": [2.7, 2.82, 3.32], "Al": [2.82]}, "guest_Voronoi_volume_A3": 15.1, "largest_move_of_the_host_A": 0.2, "guest_Bader_charge_e": -0.25, "guest_Hirshfeld_moment_muB": 0.0, "segregation_energy_eV": -0.88}}, {"form": "in place of Mo, 1.0 Å from the plane (the tightest site)", "such_places_per_nm2": 2.37, "r²SCAN": {"site_without_the_guest": {"neighbours": "2 N at a mean 2.46 Å, 10 Mo at a mean 2.87 Å and 1 Al at a mean 2.76 Å", "Voronoi_volume_A3": 14.7}, "guest_to_neighbours_A": {"Mo": [2.54, 2.54, 2.74, 2.75, 2.79, 2.9, 2.91, 2.98, 3.07, 3.08], "N": [2.65, 2.78], "Al": [2.83]}, "guest_Voronoi_volume_A3": 15.1, "largest_move_of_the_host_A": 0.12, "guest_Bader_charge_e": -0.24, "guest_Hirshfeld_moment_muB": 0.0, "segregation_energy_eV": -0.82}}, {"form": "in place of Mo, 1.0 Å from the plane", "such_places_per_nm2": 2.37, "r²SCAN": {"site_without_the_guest": {"neighbours": "1 N at a mean 2.19 Å, 9 Mo at a mean 2.84 Å and 3 Al at a mean 3.22 Å", "Voronoi_volume_A3": 15.1}, "guest_to_neighbours_A": {"N": [2.07], "Mo": [2.62, 2.66, 2.77, 2.79, 2.87, 2.94, 3.01, 3.02, 3.15]}, "guest_Voronoi_volume_A3": 15.2, "largest_move_of_the_host_A": 0.12, "guest_Bader_charge_e": -0.12, "guest_Hirshfeld_moment_muB": 0.0, "segregation_energy_eV": -0.73}}, {"form": "in place of Mo, 1.0 Å from the plane", "such_places_per_nm2": 2.37, "r²SCAN": {"site_without_the_guest": {"neighbours": "2 N at a mean 2.58 Å, 10 Mo at a mean 2.89 Å and 3 Al at a mean 3.22 Å", "Voronoi_volume_A3": 15.0}, "guest_to_neighbours_A": {"N": [2.32], "Mo": [2.63, 2.64, 2.67, 2.78, 2.81, 2.86, 2.97, 3.08, 3.17, 3.22], "Al": [2.99, 3.18, 3.7]}, "guest_Voronoi_volume_A3": 15.3, "largest_move_of_the_host_A": 0.12, "guest_Bader_charge_e": -0.12, "guest_Hirshfeld_moment_muB": 0.0, "segregation_energy_eV": -0.7}}, {"form": "in place of Mo, 1.0 Å from the plane", "such_places_per_nm2": 2.37, "r²SCAN": {"site_without_the_guest": {"neighbours": "1 N at a mean 2.14 Å and 10 Mo at a mean 2.88 Å", "Voronoi_volume_A3": 15.0}, "guest_to_neighbours_A": {"N": [2.02], "Mo": [2.65, 2.75, 2.78, 2.82, 2.87, 2.9, 2.98, 2.98, 3.25, 3.31]}, "guest_Voronoi_volume_A3": 15.3, "largest_move_of_the_host_A": 0.16, "guest_Bader_charge_e": -0.08, "guest_Hirshfeld_moment_muB": 0.0, "segregation_energy_eV": -0.63}}, {"form": "in place of Mo, 3.2 Å from the plane (the roomiest site)", "such_places_per_nm2": 2.37, "r²SCAN": {"site_without_the_guest": {"neighbours": "14 Mo at a mean 2.90 Å", "Voronoi_volume_A3": 15.6}, "guest_to_neighbours_A": {"Mo": [2.71, 2.73, 2.74, 2.74, 2.75, 2.76, 2.76, 2.78, 2.96, 2.97, 3.08, 3.1, 3.14, 3.16]}, "guest_Voronoi_volume_A3": 15.5, "largest_move_of_the_host_A": 0.12, "guest_Bader_charge_e": -0.35, "guest_Hirshfeld_moment_muB": 0.0, "segregation_energy_eV": -0.06}}], "lowest_form": {"segregation_energy_eV": {"r²SCAN": -0.92, "PBEsol": -0.81, "RPBE": -0.86}, "agreement": "The methods agree on the sign. In r²SCAN, PBEsol and RPBE the interface binds the guest. They span 0.11 eV, or 12% of the largest."}, "cohesion": {"method": "The cell is parted between its two materials by 13 Å of vacuum, with a dipole correction, and relaxed. The change in the work of separation is the guest's energy on the faces less that in its lowest form at the interface (Rice and Wang's measure), so a positive one strengthens it and a negative one embrittles it. This is ideal brittle parting, with no plasticity, and it matters only as far as the guest gathers there. r²SCAN relaxed 4 of the potential's forms on the faces. The two materials stay joined at the cell's second interface.", "lab_check": "This sort missed its lab check, of the sign of a guest's effect on adhesion. With the guest in the lowest form that counted on either face, r²SCAN (in some cases r²SCAN+rVV10) had the right sign in 12 of 13 cases where it lowers a measured adhesion, and in 6 of 11 where it raises one (3 of 11 before we found values on oxides' faces unsound, and stopped counting them). With the guest kept on the wire's face those were 9 of 13 and 9 of 11. Most of the measurements are loose, and a bare face can be far more reactive than a real one.", "doubts": ["Some of these results are doubtful; see the notes after them."], "with_the_guest_on_the_face_of_the_wire": {"form": "in place of Mo, in the outermost plane of the face of Mo", "r²SCAN": {"site_without_the_guest": {"neighbours": "10 Mo at a mean 2.87 Å"}, "guest_to_neighbours_A": {"Mo": [2.65, 2.65, 2.79, 2.79, 2.79, 2.79, 3.0, 3.0, 3.11, 3.11]}, "largest_move_of_the_host_A": 0.08, "guest_Bader_charge_e": -0.42, "guest_Hirshfeld_moment_muB": 0.0, "change_in_work_function_eV": -0.03, "segregation_energy_eV": -0.88}, "PBEsol": {"guest_Hirshfeld_moment_muB": 0.0}, "RPBE": {"guest_Hirshfeld_moment_muB": 0.0}, "change_in_work_of_separation_eV_per_guest": {"r²SCAN": 0.04, "PBEsol": -0.03, "RPBE": -0.01}}, "with_the_guest_on_the_face_of_the_other_material": {"form": "added, 1.2 Å beyond the outermost plane of the face of AlN", "r²SCAN": {"guest_to_neighbours_A": {"N": [2.03, 2.04, 2.12], "Al": [2.52, 2.53, 2.53]}, "largest_move_of_the_host_A": 0.22, "guest_Bader_charge_e": 0.78, "guest_Hirshfeld_moment_muB": 0.47, "change_in_work_function_eV": -0.54}, "PBEsol": {"guest_Hirshfeld_moment_muB": 0.44}, "RPBE": {"guest_Hirshfeld_moment_muB": 0.43}}, "notes_on_the_results": {"doubts": ["In r²SCAN, PBEsol and RPBE, on the faces, the cell without the guest is magnetic, and the guest can change its moments."]}}, "structure": {"about": "The lowest form at the interface, relaxed in r²SCAN, in Å, from the guest outwards. The interface is normal to z.", "cell": [[-2.729, 7.718, 0.0], [-10.914, 0.0, 0.0], [-1.044, -0.661, 23.784]], "atoms": "Cu 0.00 0.00 0.00; Mo 0.89 1.32 -2.00; Mo -0.91 -1.32 -1.99; N -1.36 -0.73 2.13; Mo -2.74 0.06 0.18; N 1.52 0.91 2.12; Mo 2.80 0.05 0.21; Mo 1.09 -2.60 0.25; Al -0.34 0.82 2.72; Mo -1.07 2.65 0.23; Mo 1.83 -1.27 -1.91; Mo -1.84 1.28 -1.93; Mo 1.63 2.47 0.24; Mo -1.69 -2.49 0.29; N 1.41 -2.22 2.33; N -1.26 2.39 2.33; Al -0.39 -2.23 2.84; Al 2.34 -0.67 2.83; Mo 0.00 0.00 -4.18; Mo -3.61 -1.26 -1.92; Al -3.13 -0.71 2.84; Mo 3.62 1.27 -1.92; Mo 0.01 3.88 -1.97; Al 2.41 2.43 2.88; N -1.29 -3.79 2.21; N -3.99 0.85 2.10; Mo 3.75 -2.67 0.25; Mo -3.79 2.64 0.22; N 4.15 -0.64 2.13; N -0.34 0.85 4.66; Al -3.05 2.39 2.85; Mo 2.73 0.00 -4.18; Mo -2.74 0.00 -4.19; Mo 0.91 -2.58 -4.20; Mo -0.92 2.57 -4.21; Mo -4.41 -2.53 0.23; Mo 2.73 3.85 -1.97; Mo 4.57 -1.30 -1.96; Mo -2.76 3.86 -1.98; Mo 4.46 2.57 0.23; Mo -4.58 1.30 -1.98; N -4.06 -2.25 2.35; N -0.38 -2.21 4.72; Mo 1.82 2.57 -4.18; Mo -1.83 -2.57 -4.19; Al 2.36 -3.77 2.85; N 2.37 -0.65 4.71; N 4.20 2.44 2.36; Mo -5.45 -0.03 0.23; Al -1.28 -0.66 5.31; Al 1.44 0.88 5.33; Al -3.09 -3.76 2.87; N -3.09 -0.65 4.72; N 2.36 2.43 4.75; Al 1.44 -2.21 5.31; Al -1.27 2.40 5.30; N 4.16 -3.77 2.21; Mo 3.63 -2.57 -4.17; Mo -3.64 2.57 -4.18; N -3.10 2.41 4.73; Al 5.06 -2.22 2.83; N 2.37 -3.76 4.75; Al -5.82 0.90 2.83; Mo 0.91 1.27 -6.42; Mo -0.92 -1.29 -6.42; Al -1.28 -3.75 5.34; Mo 4.54 2.58 -4.21; Al -4.01 0.88 5.35; Mo 1.81 -1.30 -6.41; Mo -1.83 1.28 -6.42; N -3.08 -3.75 4.76; Al 4.17 -0.66 5.33; Mo 5.45 0.00 -4.18; Mo -5.47 3.87 -1.98; Al -4.02 -2.20 5.31; Al 4.18 2.42 5.33; N 5.07 -2.20 4.72; N -1.29 -0.65 7.21; N 1.43 0.89 7.22; Mo 0.00 3.84 -6.41; Mo 3.63 1.27 -6.42; Mo -3.65 -1.29 -6.42; N -5.80 0.87 4.72; N 1.44 -2.19 7.20; N -1.29 2.41 7.20; Al 4.17 -3.74 5.34; Al -0.37 0.88 7.84; Mo 2.72 3.85 -6.42; Mo 4.53 -1.29 -6.43; Mo -2.74 3.85 -6.42; Mo -4.55 1.27 -6.43; Mo 6.36 -2.58 -4.20; Al -0.36 -2.19 7.82; Al 2.37 -0.65 7.81; N -1.28 -3.74 7.22; N -4.02 0.89 7.23; N 4.17 -0.65 7.21; Al -3.09 -0.66 7.82; Al 2.35 2.44 7.82; N -4.02 -2.19 7.21; Mo -0.01 -0.01 -8.65; N 4.16 2.41 7.22; Al -3.10 2.43 7.83; Al 2.35 -3.75 7.79; Mo 0.89 -2.60 -8.64; Mo -0.90 2.55 -8.66; Mo 2.71 -0.01 -8.67; Mo -2.75 -0.01 -8.67; N 4.17 -3.74 7.22; Al -3.10 -3.75 7.80; Mo -1.82 -2.58 -8.63; Mo 1.81 2.54 -8.65; Mo -5.46 3.84 -6.42; Al 5.09 -2.19 7.82; Mo 3.64 -2.58 -8.63; Mo -3.65 2.54 -8.65; N -0.36 0.88 9.75; Al -5.83 0.88 7.84; N -0.34 -2.18 9.71; N 2.39 -0.65 9.70; Mo 4.55 2.55 -8.66; N -3.07 -0.65 9.70; Mo 5.45 -0.01 -8.65; N 2.35 2.45 9.72; Al -1.28 -0.67 10.39; Al 1.45 0.89 10.36; N -3.11 2.45 9.72; N 2.36 -3.75 9.67; Al 1.49 -2.21 10.34; Al -1.31 2.42 10.35; N -3.10 -3.75 9.67; Mo -0.96 -1.38 -10.84; Mo 1.76 -1.31 -10.80; Mo 6.35 -2.60 -8.64; Mo -1.84 1.22 -10.82; Mo 0.89 1.29 -10.93; Al -1.31 -3.70 10.33; Al -4.00 0.89 10.36; N 5.11 -2.18 9.71; Al 4.18 -0.67 10.39; Al -3.97 -2.21 10.34; N -5.82 0.88 9.75; Mo 3.62 1.22 -10.82; Mo 0.03 3.89 -10.80; Mo -3.70 -1.31 -10.80; Al 4.15 -3.70 10.33; Mo -2.71 3.81 -10.82; Mo 2.75 3.81 -10.82; Mo 4.50 -1.38 -10.84; Mo -4.56 1.29 -10.93; Al -6.76 2.42 10.35; Mo -5.43 3.89 -10.80"}, "run_times": ["relaxations with the learned potential PET-MAD, which propose the guest's sites, 3 runs (128 to 152 atoms): 79 to 157 s each on 16 vCPUs (AMD EPYC, Intel Xeon).", "r²SCAN relaxation, 13 runs (128 to 152 atoms): 151 to 1,548 s each on 8 vCPUs (AMD EPYC, Intel Xeon).", "r²SCAN single point, with a search for lower electronic states, in the DFT code, 3 runs (128 to 152 atoms): 35 to 108 s each on one H200.", "r²SCAN single point, with a search for lower electronic states, in the DFT code, 8 runs (128 to 152 atoms): 566 to 1,096 s each on 16 vCPUs (AMD EPYC, Intel Xeon).", "PBEsol stresses of the perfect crystal, for its lattice, in the DFT code (1 atoms): 5 s on 16 vCPUs (AMD EPYC).", "PBEsol single point, with a search for lower electronic states, in the DFT code, 3 runs (128 to 152 atoms): 269 to 348 s each on 16 vCPUs (AMD EPYC).", "RPBE stresses of the perfect crystal, for its lattice, in the DFT code (1 atoms): 4 s on 16 vCPUs (AMD EPYC).", "RPBE single point, with a search for lower electronic states, in the DFT code, 3 runs (128 to 152 atoms): 164 to 450 s each on 16 vCPUs (AMD EPYC, Intel Xeon 6975P-C).", "PBEsol single point, with a search for lower electronic states, in the DFT code, 2 runs (152 atoms): 22 to 72 s each on one H200.", "RPBE single point, with a search for lower electronic states, in the DFT code, 2 runs (152 atoms): 24 to 85 s each on one H200.", "r²SCAN relaxation (152 atoms): 31 s on one H200.", "r²SCAN relaxation, 4 runs (152 to 153 atoms): 873 to 3,750 s each on 16 vCPUs (AMD EPYC, Intel Xeon, Intel Xeon 6975P-C).", "r²SCAN relaxation (152 atoms): 57 s on one H100.", "r²SCAN single point, with a search for lower electronic states, in the DFT code, 2 runs (152 to 153 atoms): 107 to 132 s each on one H100.", "PBEsol single point, with a search for lower electronic states, in the DFT code, 2 runs (152 to 153 atoms): 85 to 97 s each on one H100.", "RPBE single point, with a search for lower electronic states, in the DFT code, 2 runs (152 to 153 atoms): 75 to 109 s each on one H100."]}